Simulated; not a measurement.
{"subject": "A step of wet etching: the Si–O bond of Si(OSiH₃)(OH)₂–OSiH₃, attacked in water by H₃PO₄, with 6 further water molecules", "context": "The cluster is a free molecule that stands for one site of SiO₂, with no lattice to hold it. The etchant is met in hot phosphoric acid. Clusters and etchants are crossed systematically, so this needn't be a workable etch, and one step's rate isn't a film's etch rate.", "cluster_smiles": "O[Si:1](O)(O[SiH3])[O:2][SiH3]", "etchant_smiles": "[OH:3]P(O)(O)=O", "numbered_atoms": "1 is the centre, 2 leaves it, and 3 or an atom like it attacks. Protons on N, O, S and halogens are free to move, so the names are of the starting forms.", "total_charge": 0, "method": {"search": "A learned potential (OrbMol-v2), with a correction for the solvent that we fitted to DFT, searched at random for the complexes, intermediates and saddles, with protons passing directly or by way of the other molecules. It kept only paths on which the named etchant breaks the named bond, though a water may bind the centre too, and which leave the cluster's other bonds whole. So an attack by another of the molecules, on another bond or on a capping group may be faster. Most of that search ran on a quicker network that we taught to copy the potential, which then refined the lowest. All structures are closed shells, so no path by way of radicals, or of the solid's own electrons and holes, was searched.", "structures_and_vibrations": "B3LYP-D4 in PySCF, in a C-PCM continuum of water with SMD's radii (but at least 2 Å for metals), then converged the lowest candidates, followed each saddle downhill to both its ends by relaxations in short steps, and gave the vibrations, by differences of its forces. Its basis is def2-SVP on H to F, and def2-TZVP on heavier atoms without the main groups' f functions, with diffuse functions on N, chalcogens and halogens. Every structure, vibration and energy here is from DFT or beyond. ", "energies": "Final energies are single points by PySCF, in the def2-TZVPD basis with density fitting, in SMD's continuum of water at 25 °C, with SMD18's radii for Br and I and at least 2 Å for each metal. Elements past Kr have def2's scalar-relativistic core potentials, and there is no other relativity, no spin–orbit coupling and no counterpoise correction. The second continuum is C-PCM, with 1.2 times the van der Waals radii (1.32 Å for H, and at least 2.4 Å for metals) and no surface tensions. The values in a vacuum are on the same structures. There most ions with two or more negative charges don't bind their last electrons, which only the basis holds in. CCSD(T) is a composite estimate of its basis limit in a vacuum, with ωB97M-V's solvation energy added: Hartree–Fock in quadruple zeta, MP2's correlation extrapolated from triple and quadruple zeta (both by PySCF), and Psi4's DLPNO-CCSD(T) less its local MP2 in triple zeta, with its normal cut-offs, but for a tight one on pairs and looser ones on triples. The bases are jun-cc-pV(n+d)Z for H, B to F and Al to Cl, cc-pwCVnZ for the d block, and aug-cc-pwCVnZ less its highest diffuse shell for the heavier p block, with core potentials from Cu on. The d block's outer cores and the heavier p block's d shells are correlated, and other cores are frozen. On 14 small reactions of ours, the local approximation was 0.014 eV (0.6% of their mean size) from canonical CCSD(T) on average, and at most 0.04 eV (3%), and bound every complex a little too weakly.", "charges_and_bond_orders": "Charges, Wiberg's bond orders (both in intrinsic atomic orbitals) and frontier levels are ωB97M-V's in SMD. Atoms are numbered by their lines in that point's own structure, and angles are in degrees.", "free_energies": "A free energy adds to each method's energy the zero-point and thermal terms of a rigid rotor and harmonic oscillator, with Grimme's free-rotor entropy for soft modes, at 1 mol/L. Each state is the lowest arrangement that was found for it, with no symmetry number or entropy of conformers, so values are for one bond. Changes of conformer and of hydrogen bonds, the moves of protons away from an intermediate's centre or within the reactants' and products' complexes, and a metal's uptake of water are all taken to be fast.", "barriers_and_rates": "The barrier is the largest rise in free energy along the path, from the separate reactants, their complex, or any intermediate that is reached before that rise's top. B3LYP-D4, with estimated thermal terms, judges which minima off the path are so reached. But where such a minimum seemed deep enough to raise the barrier, and its way in lay within about 30 kJ/mol of that top, ωB97M-V at 25 °C settles it for all methods. Every method's barrier is along the path that is lowest by ωB97M-V, which needn't be its own lowest. Rates are Eyring's, with no tunnelling or recrossing. The continuum is that of pure water at 25 °C at every temperature, which is a rough stand-in for a hot or concentrated bath, and its own entropy is counted in the energy. Bringing molecules together costs a gas's entropy here, so a barrier from the separate reactants probably grows too fast with temperature, by roughly 15 kJ/mol in 100 K, and these rates give no reliable activation energy."}, "known_errors": "These calculations missed their check against measurements, in every method. On 31 measured rates of molecules in water, ωB97M-V's barriers are 13 kJ/mol (17%) off on average, which is over a hundredfold in rate. It orders 49 of 53 clearly different pairs of molecules' rates rightly, but its differences are about as far off as the measured ones are large. Against 19 etch rates of Si, Ge and their compounds, each taken as one site's barrier, it's 27 kJ/mol (30%) off, and orders only 16 of 21 clear pairs rightly, so it doesn't predict selectivities. Its 22 activation energies are 30 kJ/mol (51%) too low on average. No molecule tested an oxidation, fluoride's attack on Si, or any bond of Si or Ge but Si–O, and nothing tested HfO₂, ZrO₂, a low-k film or any III–V compound but AlN. For Si–O bonds, ωB97M-V's barriers are 13 kJ/mol (19%) too high on average for four methylsiloxanes with H₃O⁺ and OH⁻, but 30 (30%) too low against six etch rates of silica. In our own tests, three new searches in place of the one, with an earlier and less thorough way of following them up, moved 102 barriers by 4 kJ/mol (6%) on average, 13 of them by over 10, and by at most 26. Converging and vibrating the structures again in a triple-zeta basis on every atom moved 21 smaller cases' barriers by 1.2 kJ/mol (1.4%) on average, and by at most 4. The forces leave out the grid's response. Adding it, on a finer grid, moved 34 structures' free energies by 0.3 kJ/mol on average (0.4% of a typical barrier), and by at most 3.", "separate_reactants": {"about": "The zero of every level is the cluster alone at 1 mol/L, and the etchant together with its waters at 1 mol/L, each in the continuum.", "cluster": {"centre": "Si2", "centre's_charge": 1.96, "centre's_neighbours": [{"atoms": "Si2–O6", "group": "O(Si), which leaves", "length_ang": 1.619, "bond_order": 0.73, "charge": -1.02, "hydrogen_bonds_accepted": 0}, {"atoms": "Si2–O1", "group": "OH", "length_ang": 1.633, "bond_order": 0.76, "charge": -0.91, "hydrogen_bonds_accepted": 0, "angle_from_the_leaving_atom": 105}, {"atoms": "Si2–O3", "group": "OH", "length_ang": 1.636, "bond_order": 0.75, "charge": -0.91, "hydrogen_bonds_accepted": 0, "angle_from_the_leaving_atom": 112}, {"atoms": "Si2–O4", "group": "O(Si)", "length_ang": 1.619, "bond_order": 0.72, "charge": -1.02, "hydrogen_bonds_accepted": 0, "angle_from_the_leaving_atom": 111}], "highest_filled_eV": -11.099, "lowest_empty_eV": 0.637, "imaginary_modes_counted_as_real_per_cm": ["16i"]}, "etchant_with_its_waters": {"molecules": "H₃PO₄ + 6 H₂O", "highest_filled_eV": -11.023}}, "mechanism": "associative: the centre takes a new group, and the bond breaks afterwards", "lowest_path_found": [{"point": "the reactants' complex", "molecules": "Si₃H₈O₄ + H₃PO₄ + 6 H₂O", "free_energy_at_25_C_kJ_per_mol": {"ωB97M-V": 22.0, "PBE0-D3(BJ)": 19.1, "r²SCAN-D4": 16.4, "LC-ωPBE-D3(BJ)": 23.6, "ωB97M-V in C-PCM": 34.9}, "energy_without_thermal_terms_by_ωB97M-V_kJ_per_mol": -55.7, "centre": "Si2", "centre's_charge": 1.94, "centre's_neighbours": [{"atoms": "Si2–O6", "group": "O(Si), which leaves", "length_ang": 1.618, "bond_order": 0.74, "charge": -1.01, "hydrogen_bonds_accepted": 0}, {"atoms": "Si2–O1", "group": "OH", "length_ang": 1.638, "bond_order": 0.73, "charge": -0.89, "hydrogen_bonds_accepted": 1, "angle_from_the_leaving_atom": 110}, {"atoms": "Si2–O3", "group": "OH", "length_ang": 1.613, "bond_order": 0.81, "charge": -0.93, "hydrogen_bonds_accepted": 0, "angle_from_the_leaving_atom": 110}, {"atoms": "Si2–O4", "group": "O(Si)", "length_ang": 1.646, "bond_order": 0.68, "charge": -1.01, "hydrogen_bonds_accepted": 1, "angle_from_the_leaving_atom": 107}]}, {"point": "saddle 1", "what": "Between the two ends of its descents, Si2–O12 forms.", "unstable_mode_per_cm": "109i", "that_mode_mostly_changes": ["Si2–O12"], "free_energy_at_25_C_kJ_per_mol": {"ωB97M-V": 67.3, "PBE0-D3(BJ)": 68.8, "r²SCAN-D4": 62.5, "LC-ωPBE-D3(BJ)": 70.9, "ωB97M-V in C-PCM": 78.5}, "energy_without_thermal_terms_by_ωB97M-V_kJ_per_mol": -18.2, "centre": "Si2", "centre's_charge": 1.9, "centre's_neighbours": [{"atoms": "Si2–O6", "group": "O(Si), which leaves", "length_ang": 1.651, "bond_order": 0.67, "charge": -1.01, "hydrogen_bonds_accepted": 1}, {"atoms": "Si2–O1", "group": "OH", "length_ang": 1.658, "bond_order": 0.71, "charge": -0.87, "hydrogen_bonds_accepted": 1, "angle_from_the_leaving_atom": 116}, {"atoms": "Si2–O3", "group": "OH", "length_ang": 1.642, "bond_order": 0.76, "charge": -0.9, "hydrogen_bonds_accepted": 0, "angle_from_the_leaving_atom": 115}, {"atoms": "Si2–O4", "group": "O(Si)", "length_ang": 1.669, "bond_order": 0.65, "charge": -1.03, "hydrogen_bonds_accepted": 0, "angle_from_the_leaving_atom": 101}, {"atoms": "Si2–O12", "group": "O(P)", "length_ang": 2.296, "bond_order": 0.21, "charge": -1.0, "hydrogen_bonds_accepted": 1, "angle_from_the_leaving_atom": 83}]}, {"point": "intermediate 1", "what": "an adduct", "molecules": "Si₃H₁₀PO₈⁻ + H₃O⁺ + 5 H₂O", "free_energy_at_25_C_kJ_per_mol": {"ωB97M-V": 57.0, "PBE0-D3(BJ)": 58.4, "r²SCAN-D4": 51.9, "LC-ωPBE-D3(BJ)": 58.5, "ωB97M-V in C-PCM": 64.5}, "energy_without_thermal_terms_by_ωB97M-V_kJ_per_mol": -31.9, "centre": "Si2", "centre's_charge": 1.86, "centre's_neighbours": [{"atoms": "Si2–O6", "group": "O(Si), which leaves", "length_ang": 1.679, "bond_order": 0.64, "charge": -1.01, "hydrogen_bonds_accepted": 1}, {"atoms": "Si2–O1", "group": "OH", "length_ang": 1.691, "bond_order": 0.66, "charge": -0.85, "hydrogen_bonds_accepted": 1, "angle_from_the_leaving_atom": 118}, {"atoms": "Si2–O3", "group": "OH", "length_ang": 1.667, "bond_order": 0.72, "charge": -0.9, "hydrogen_bonds_accepted": 0, "angle_from_the_leaving_atom": 120}, {"atoms": "Si2–O4", "group": "O(Si)", "length_ang": 1.734, "bond_order": 0.56, "charge": -1.03, "hydrogen_bonds_accepted": 0, "angle_from_the_leaving_atom": 93}, {"atoms": "Si2–O12", "group": "O(P)", "length_ang": 1.849, "bond_order": 0.45, "charge": -0.97, "hydrogen_bonds_accepted": 0, "angle_from_the_leaving_atom": 88}]}, {"point": "saddle 2", "what": "Between the two ends of its descents, H31 moves from O13 to O6.", "unstable_mode_per_cm": "347i", "that_mode_mostly_changes": ["O13–H31", "O6–H31"], "free_energy_at_25_C_kJ_per_mol": {"ωB97M-V": 67.0, "PBE0-D3(BJ)": 71.0, "r²SCAN-D4": 66.3, "LC-ωPBE-D3(BJ)": 66.6, "ωB97M-V in C-PCM": 77.2}, "energy_without_thermal_terms_by_ωB97M-V_kJ_per_mol": -6.3, "centre": "Si2", "centre's_charge": 1.86, "centre's_neighbours": [{"atoms": "Si2–O6", "group": "OH(Si), which leaves", "length_ang": 1.85, "bond_order": 0.43, "charge": -0.89, "hydrogen_bonds_accepted": 0}, {"atoms": "Si2–O1", "group": "OH", "length_ang": 1.651, "bond_order": 0.75, "charge": -0.92, "hydrogen_bonds_accepted": 0, "angle_from_the_leaving_atom": 88}, {"atoms": "Si2–O3", "group": "OH", "length_ang": 1.665, "bond_order": 0.7, "charge": -0.89, "hydrogen_bonds_accepted": 1, "angle_from_the_leaving_atom": 91}, {"atoms": "Si2–O4", "group": "O(Si)", "length_ang": 1.657, "bond_order": 0.66, "charge": -1.01, "hydrogen_bonds_accepted": 0, "angle_from_the_leaving_atom": 87}, {"atoms": "Si2–O10", "group": "O(P)", "length_ang": 1.812, "bond_order": 0.49, "charge": -0.98, "hydrogen_bonds_accepted": 0, "angle_from_the_leaving_atom": 177}], "other_changing_bonds": [{"atoms": "O6–H31", "length_ang": 1.155, "bond_order": 0.46}, {"atoms": "O13–H31", "length_ang": 1.267, "bond_order": 0.37}]}, {"point": "intermediate 2", "what": "an adduct", "molecules": "Si₃H₁₁PO₈ + 6 H₂O", "free_energy_at_25_C_kJ_per_mol": {"ωB97M-V": 62.5, "PBE0-D3(BJ)": 64.1, "r²SCAN-D4": 61.5, "LC-ωPBE-D3(BJ)": 63.0, "ωB97M-V in C-PCM": 64.1}, "energy_without_thermal_terms_by_ωB97M-V_kJ_per_mol": -20.0, "centre": "Si2", "centre's_charge": 1.87, "centre's_neighbours": [{"atoms": "Si2–O6", "group": "OH(Si), which leaves", "length_ang": 1.939, "bond_order": 0.37, "charge": -0.83, "hydrogen_bonds_accepted": 0}, {"atoms": "Si2–O1", "group": "OH", "length_ang": 1.647, "bond_order": 0.74, "charge": -0.89, "hydrogen_bonds_accepted": 1, "angle_from_the_leaving_atom": 90}, {"atoms": "Si2–O3", "group": "OH", "length_ang": 1.659, "bond_order": 0.72, "charge": -0.89, "hydrogen_bonds_accepted": 1, "angle_from_the_leaving_atom": 87}, {"atoms": "Si2–O4", "group": "O(Si)", "length_ang": 1.65, "bond_order": 0.67, "charge": -1.01, "hydrogen_bonds_accepted": 0, "angle_from_the_leaving_atom": 83}, {"atoms": "Si2–O10", "group": "O(P)", "length_ang": 1.777, "bond_order": 0.52, "charge": -0.97, "hydrogen_bonds_accepted": 0, "angle_from_the_leaving_atom": 176}]}, {"point": "saddle 3", "what": "Between the two ends of its descents, Si2–O6 breaks.", "unstable_mode_per_cm": "90i", "that_mode_mostly_changes": ["Si2–O6"], "free_energy_at_25_C_kJ_per_mol": {"ωB97M-V": 71.6, "PBE0-D3(BJ)": 69.6, "r²SCAN-D4": 65.8, "LC-ωPBE-D3(BJ)": 72.4, "ωB97M-V in C-PCM": 80.5}, "energy_without_thermal_terms_by_ωB97M-V_kJ_per_mol": -14.1, "centre": "Si2", "centre's_charge": 1.9, "centre's_neighbours": [{"atoms": "Si2–O6", "group": "OH(Si), which leaves", "length_ang": 2.331, "bond_order": 0.18, "charge": -0.87, "hydrogen_bonds_accepted": 0}, {"atoms": "Si2–O1", "group": "OH", "length_ang": 1.642, "bond_order": 0.74, "charge": -0.87, "hydrogen_bonds_accepted": 1, "angle_from_the_leaving_atom": 81}, {"atoms": "Si2–O3", "group": "OH", "length_ang": 1.645, "bond_order": 0.74, "charge": -0.88, "hydrogen_bonds_accepted": 1, "angle_from_the_leaving_atom": 82}, {"atoms": "Si2–O4", "group": "O(Si)", "length_ang": 1.628, "bond_order": 0.71, "charge": -1.01, "hydrogen_bonds_accepted": 0, "angle_from_the_leaving_atom": 78}, {"atoms": "Si2–O10", "group": "O(P)", "length_ang": 1.692, "bond_order": 0.61, "charge": -0.98, "hydrogen_bonds_accepted": 0, "angle_from_the_leaving_atom": 177}]}, {"point": "the products' complex", "molecules": "Si₂H₇PO₇ + SiH₄O + 6 H₂O", "free_energy_at_25_C_kJ_per_mol": {"ωB97M-V": 30.9, "PBE0-D3(BJ)": 30.5, "r²SCAN-D4": 28.9, "LC-ωPBE-D3(BJ)": 30.4, "ωB97M-V in C-PCM": 42.2}, "energy_without_thermal_terms_by_ωB97M-V_kJ_per_mol": -47.9, "centre": "Si2", "centre's_charge": 1.94, "centre's_neighbours": [{"atoms": "Si2–O6", "group": "OH(Si), which leaves", "length_ang": 3.802, "bond_order": 0, "charge": -0.94, "hydrogen_bonds_accepted": 0}, {"atoms": "Si2–O1", "group": "OH", "length_ang": 1.613, "bond_order": 0.81, "charge": -0.93, "hydrogen_bonds_accepted": 0}, {"atoms": "Si2–O3", "group": "OH", "length_ang": 1.635, "bond_order": 0.75, "charge": -0.9, "hydrogen_bonds_accepted": 1}, {"atoms": "Si2–O4", "group": "O(Si)", "length_ang": 1.607, "bond_order": 0.75, "charge": -1.01, "hydrogen_bonds_accepted": 0}, {"atoms": "Si2–O10", "group": "O(P)", "length_ang": 1.653, "bond_order": 0.65, "charge": -0.97, "hydrogen_bonds_accepted": 0}]}], "barrier": {"at_25_C_kJ_per_mol": {"ωB97M-V": 71.6, "PBE0-D3(BJ)": 71.0, "r²SCAN-D4": 66.3, "LC-ωPBE-D3(BJ)": 72.4, "ωB97M-V in C-PCM": 80.5}, "range_over_the_methods_kJ_per_mol": 14.2, "that_range_as_percent_of_ωB97M-V's_barrier": 20, "by_ωB97M-V_it_runs": "from the separate reactants to saddle 3", "its_parts_by_ωB97M-V_kJ_per_mol": {"energy_in_a_vacuum": -39.4, "the_continuum": 25.4, "zero_point_energy": 19.6, "thermal_enthalpy": -6.6, "minus_T_times_entropy": 72.7}, "the_same_rise_by_the_structures'_B3LYP-D4_kJ_per_mol": 67.0}, "rates": [{"celsius": 25, "barrier_by_ωB97M-V_kJ_per_mol": 71.6, "log10_of_the_rate_per_second_with_1_mol_per_L_of_etchant": {"ωB97M-V": 0.3, "PBE0-D3(BJ)": 0.4, "r²SCAN-D4": 1.2, "LC-ωPBE-D3(BJ)": 0.1, "ωB97M-V in C-PCM": -1.3}, "log10_of_the_dilute_rate_constant_from_the_separate_reactants_by_ωB97M-V_L_per_mol_s": 0.3}, {"celsius": 80, "barrier_by_ωB97M-V_kJ_per_mol": 84.6, "log10_of_the_rate_per_second_with_1_mol_per_L_of_etchant": {"ωB97M-V": 0.4, "PBE0-D3(BJ)": 0.6, "r²SCAN-D4": 1.2, "LC-ωPBE-D3(BJ)": 0.2, "ωB97M-V in C-PCM": -1.0}}, {"celsius": 160, "barrier_by_ωB97M-V_kJ_per_mol": 103.4, "log10_of_the_rate_per_second_with_1_mol_per_L_of_etchant": {"ωB97M-V": 0.5, "PBE0-D3(BJ)": 0.7, "r²SCAN-D4": 1.2, "LC-ωPBE-D3(BJ)": 0.4, "ωB97M-V in C-PCM": -0.6}}], "another_path": {"mechanism": "associative: the centre takes a new group, and the bond breaks afterwards", "points": ["the reactants' complex", "saddle 1", "intermediate 1", {"point": "saddle 4", "what": "Between the two ends of its descents, Si2–O6 breaks and H27 moves from O8 to O6.", "unstable_mode_per_cm": "565i", "that_mode_mostly_changes": ["O8–H27", "O6–H27"], "free_energy_at_25_C_kJ_per_mol": {"ωB97M-V": 75.4, "PBE0-D3(BJ)": 69.1, "r²SCAN-D4": 62.5, "LC-ωPBE-D3(BJ)": 68.1, "ωB97M-V in C-PCM": 91.4}, "energy_without_thermal_terms_by_ωB97M-V_kJ_per_mol": 0.4, "centre": "Si2", "centre's_charge": 1.86, "centre's_neighbours": [{"atoms": "Si2–O6", "group": "OH(Si), which leaves", "length_ang": 1.964, "bond_order": 0.38, "charge": -0.9, "hydrogen_bonds_accepted": 1}, {"atoms": "Si2–O1", "group": "OH", "length_ang": 1.654, "bond_order": 0.74, "charge": -0.88, "hydrogen_bonds_accepted": 0, "angle_from_the_leaving_atom": 89}, {"atoms": "Si2–O3", "group": "OH", "length_ang": 1.672, "bond_order": 0.69, "charge": -0.86, "hydrogen_bonds_accepted": 1, "angle_from_the_leaving_atom": 84}, {"atoms": "Si2–O4", "group": "O(Si)", "length_ang": 1.719, "bond_order": 0.58, "charge": -1.01, "hydrogen_bonds_accepted": 1, "angle_from_the_leaving_atom": 178}, {"atoms": "Si2–O11", "group": "O(P)", "length_ang": 1.676, "bond_order": 0.64, "charge": -0.97, "hydrogen_bonds_accepted": 0, "angle_from_the_leaving_atom": 88}], "other_changing_bonds": [{"atoms": "O6–H27", "length_ang": 1.168, "bond_order": 0.45}, {"atoms": "O8–H27", "length_ang": 1.244, "bond_order": 0.38}]}, "the products' complex"], "barrier_at_25_C_kJ_per_mol": {"ωB97M-V": 75.4, "PBE0-D3(BJ)": 69.1, "r²SCAN-D4": 62.5, "LC-ωPBE-D3(BJ)": 70.9, "ωB97M-V in C-PCM": 91.4}}, "net_reaction": {"about": "That bond's reaction with the neutral reagent, between separate molecules in the continuum with no explicit water, each at 1 mol/L but for water, which is pure. Against eight measured equilibria, ωB97M-V's net reactions are 28 kJ/mol (109%) too favourable for the four in which HF replaces a borate's OH, and 6 (47%) off on average for the rest.", "smiles": "O=P(O)(O)O + O[Si](O)(O[SiH3])O[SiH3] >> O=P(O)(O)O[Si](O)(O)O[SiH3] + O[SiH3]", "free_energy_at_25_C_kJ_per_mol": {"ωB97M-V": 14.0, "PBE0-D3(BJ)": 14.1, "r²SCAN-D4": 15.2, "LC-ωPBE-D3(BJ)": 12.8, "CCSD(T)": 15.6, "ωB97M-V in C-PCM": 17.2}, "energy_without_thermal_terms_by_ωB97M-V_kJ_per_mol": 4.5}, "other_saddles_or_held_points": {"about": "These are the structures' own B3LYP-D4 energies, with no thermal terms, above the reactants' complex. None is on the paths above.", "list": [{"between": ["the reactants' complex", "an adduct"], "is_a_saddle": true, "energy_kJ_per_mol": 58.9, "changing_bonds_ang": ["Si–O 1.89", "O–H 1.20", "O–H 1.21"]}, {"between": ["an adduct", "an adduct"], "is_a_saddle": true, "energy_kJ_per_mol": 63.9, "changing_bonds_ang": ["O–H 1.21", "O–H 1.54", "O–H 1.21", "O–H 1.03"]}, {"between": ["the products' complex", "an adduct"], "is_a_saddle": true, "energy_kJ_per_mol": 72.8, "changing_bonds_ang": ["Si–O 1.94", "O–H 1.21", "O–H 1.21"]}]}, "starts_in_the_search": 9515, "series": ["Si–OSiH₃, with OH or OSiH₃ on the centre, in which what changes is the number of OSiH₃ groups on the centre", "Si(OSiH₃)–OSiH₃, with OH or F on the centre, in which what changes is the number of F groups on the centre", "Si(OSiH₃)(OH)₂–OSiH₃ with each etchant"], "structures_ang": {"the separate cluster": ["O -2.441 0.734 0.450", "Si -0.810 0.674 0.385", "O -0.113 2.071 0.872", "O -0.294 0.429 -1.129", "Si 0.935 0.482 -2.228", "O -0.396 -0.566 1.340", "Si 0.429 -1.984 1.510", "H -2.897 1.464 0.005", "H -0.295 2.407 1.763", "H 0.892 1.777 -2.947", "H 2.237 0.339 -1.533", "H 0.745 -0.633 -3.183", "H 1.373 -1.848 2.644", "H 1.174 -2.278 0.263", "H -0.540 -3.069 1.789"], "the reactants' complex": ["O -1.043 -0.161 1.337", "Si -1.655 -1.506 0.630", "O -3.212 -1.280 0.271", "O -0.772 -1.835 -0.720", "Si -0.972 -1.967 -2.365", "O -1.509 -2.772 1.626", "Si -0.681 -4.113 2.112", "O 0.052 3.655 -1.631", "P -0.615 2.268 -1.344", "O -0.595 2.160 0.237", "O 0.285 1.120 -1.906", "O -1.975 2.206 -1.936", "O 1.361 -0.333 2.372", "O 2.525 0.556 -0.813", "O 1.977 2.310 1.408", "O -4.033 1.057 -0.611", "O 2.481 3.967 -0.806", "O 1.936 -1.939 0.164", "H -0.143 -0.236 1.794", "H -3.528 -0.384 -0.056", "H -1.900 -0.926 -2.856", "H -1.528 -3.307 -2.672", "H 0.362 -1.827 -2.985", "H -1.643 -5.034 2.758", "H 0.368 -3.718 3.082", "H -0.055 -4.770 0.940", "H 1.022 3.774 -1.332", "H -0.846 1.260 0.623", "H 1.187 0.923 -1.448", "H 1.734 -0.959 1.714", "H 1.713 0.544 2.111", "H 2.424 -0.371 -0.488", "H 2.581 1.101 -0.006", "H 2.125 2.841 2.206", "H 1.029 2.416 1.179", "H -3.284 1.501 -1.088", "H -4.252 1.651 0.124", "H 2.487 3.406 0.004", "H 3.118 3.551 -1.408", "H 2.425 -2.760 0.003", "H 1.047 -2.067 -0.226"], "saddle 1": ["O -1.858 -0.401 -0.962", "Si -1.912 -0.896 0.619", "O -1.224 -2.314 1.080", "O -3.517 -1.347 0.688", "Si -4.473 -2.452 1.432", "O -1.883 0.308 1.748", "Si -3.058 1.345 2.292", "O 2.561 0.718 0.937", "P 1.067 0.749 1.102", "O 0.741 0.676 2.664", "O 0.477 2.169 0.709", "O 0.308 -0.354 0.391", "O 1.772 -2.139 -1.014", "O -0.187 0.710 -2.844", "O 3.891 -1.659 0.674", "O 1.084 2.914 -1.757", "O 3.364 1.411 -1.545", "O 2.078 -0.446 -2.856", "H -2.705 -0.520 -1.419", "H -0.259 -2.295 1.148", "H -4.133 -2.564 2.873", "H -5.880 -2.006 1.297", "H -4.324 -3.787 0.800", "H -4.060 0.616 3.103", "H -3.728 2.001 1.144", "H -2.373 2.355 3.129", "H -0.738 0.321 -2.123", "H -0.215 0.497 2.789", "H 0.676 2.479 -0.224", "H 2.607 -2.129 -0.486", "H 1.176 -1.547 -0.485", "H 1.134 -0.009 -2.896", "H 0.100 1.590 -2.511", "H 4.742 -1.463 0.253", "H 3.468 -0.777 0.823", "H 2.011 2.582 -1.812", "H 1.109 3.858 -1.975", "H 3.187 1.171 -0.596", "H 4.313 1.586 -1.626", "H 2.668 0.254 -2.423", "H 1.994 -1.207 -2.140"], "intermediate 1": ["O -0.627 -1.769 1.312", "Si -1.411 -0.276 1.193", "O -1.473 0.806 2.459", "O -2.933 -0.974 1.643", "Si -3.956 -0.850 2.907", "O -1.978 0.186 -0.318", "Si -3.543 0.276 -0.854", "O 2.518 1.379 0.277", "P 1.048 1.614 0.443", "O 0.717 2.512 1.720", "O 0.440 2.446 -0.743", "O 0.261 0.339 0.696", "O 1.720 -2.454 0.541", "O -0.452 -0.567 -2.545", "O 3.470 -0.835 1.517", "O 1.188 1.641 -3.108", "O 3.349 0.361 -2.099", "O 1.808 -1.926 -1.920", "H -1.221 -2.491 1.568", "H -0.752 1.452 2.526", "H -3.296 -1.195 4.195", "H -4.538 0.512 3.035", "H -5.072 -1.807 2.688", "H -4.395 1.055 0.074", "H -4.134 -1.064 -1.078", "H -3.481 0.987 -2.154", "H -0.903 -0.277 -1.723", "H 1.123 3.395 1.742", "H 0.729 2.173 -1.676", "H 2.407 -1.835 0.983", "H 0.793 -2.171 0.866", "H 0.940 -1.493 -2.145", "H 0.000 0.237 -2.875", "H 3.171 0.028 1.130", "H 3.413 -0.722 2.479", "H 1.299 2.293 -3.817", "H 2.077 1.240 -2.940", "H 3.179 0.752 -1.206", "H 4.294 0.472 -2.279", "H 2.466 -1.199 -2.023", "H 1.757 -2.249 -0.489"], "saddle 2": ["O -0.488 -1.760 -0.202", "Si -0.134 -0.386 -1.047", "O -0.162 1.088 -0.272", "O 0.365 -0.468 -2.625", "Si -0.312 -0.205 -4.104", "O 1.640 -0.633 -0.585", "Si 2.940 -0.537 -1.638", "O -4.225 -0.292 -0.767", "P -3.083 0.698 -1.219", "O -1.846 -0.147 -1.589", "O -3.594 1.590 -2.287", "O -2.664 1.492 0.106", "O 2.052 -0.932 1.782", "O -3.114 -2.123 0.750", "O 0.068 0.098 3.211", "O 4.008 0.938 1.968", "O 1.965 2.389 0.710", "O -2.578 -0.088 2.458", "H -1.432 -1.944 -0.022", "H -1.656 1.559 0.123", "H -0.876 1.162 -4.203", "H -1.367 -1.202 -4.403", "H 0.782 -0.349 -5.093", "H 4.134 -0.611 -0.761", "H 2.947 0.753 -2.360", "H 2.962 -1.674 -2.581", "H -3.897 -1.053 -0.194", "H 0.096 -0.217 4.127", "H 1.269 -0.578 2.299", "H -2.729 0.555 1.731", "H 1.831 -0.787 0.543", "H -3.554 -2.933 1.049", "H -2.974 -1.556 1.548", "H -0.878 0.013 2.938", "H 2.801 -0.312 1.975", "H 4.791 0.718 1.436", "H 4.353 1.277 2.809", "H 2.716 1.908 1.122", "H 2.362 2.903 -0.010", "H 0.670 1.474 0.109", "H -3.188 0.170 3.166"], "intermediate 2": ["O 0.415 -1.359 0.405", "Si 0.571 -0.301 -0.847", "O 0.161 1.291 -0.627", "O 1.383 -0.764 -2.207", "Si 0.988 -1.365 -3.693", "O 2.341 0.188 -0.224", "Si 3.767 -0.116 -1.084", "O -3.029 -0.582 -3.020", "P -2.442 -0.259 -1.585", "O -0.994 -0.792 -1.532", "O -2.508 1.220 -1.374", "O -3.303 -1.105 -0.596", "O 2.505 1.053 2.193", "O -3.596 2.248 0.910", "O 0.147 2.230 2.010", "O -2.056 -1.550 1.555", "O -2.178 0.896 2.767", "O 2.203 -1.697 2.402", "H -1.130 -1.557 1.205", "H -0.760 1.510 -0.892", "H 0.102 -0.428 -4.421", "H 0.329 -2.687 -3.573", "H 2.263 -1.515 -4.432", "H 4.830 0.360 -0.167", "H 3.802 0.666 -2.333", "H 3.933 -1.561 -1.327", "H -3.064 -1.526 -3.254", "H 0.122 1.986 1.058", "H 1.636 1.544 2.280", "H 2.453 -0.755 2.515", "H 2.438 0.582 0.717", "H -3.249 1.875 0.062", "H -4.549 2.072 0.892", "H 3.212 1.683 2.399", "H 1.141 -1.476 1.072", "H -2.117 -0.710 2.076", "H -2.832 -1.306 0.318", "H -2.555 0.996 3.654", "H -2.779 1.399 2.154", "H -0.625 1.757 2.397", "H 3.023 -2.146 2.145"], "saddle 3": ["O 1.131 -1.599 -0.074", "Si 0.814 -0.259 -0.968", "O 0.476 1.135 -0.163", "O 1.579 -0.106 -2.396", "Si 1.168 -0.098 -3.998", "O 2.979 0.274 -0.288", "Si 4.132 0.759 -1.386", "O -2.848 -0.142 -2.703", "P -2.218 -0.304 -1.242", "O -0.721 -0.720 -1.511", "O -2.205 1.034 -0.524", "O -2.960 -1.428 -0.584", "O 3.406 0.325 2.304", "O -3.139 1.006 1.865", "O 0.873 1.291 2.548", "O -1.183 -2.390 1.416", "O -1.345 -0.247 3.098", "O -4.855 -0.824 1.245", "H -0.336 -2.242 0.947", "H -0.493 1.343 -0.209", "H 0.044 0.839 -4.232", "H 0.779 -1.460 -4.431", "H 2.364 0.348 -4.746", "H 5.337 1.146 -0.609", "H 3.661 1.929 -2.160", "H 4.483 -0.347 -2.303", "H -2.438 0.558 -3.240", "H 0.768 2.203 2.859", "H 2.537 0.726 2.556", "H -4.933 -1.550 1.882", "H 3.194 0.322 0.694", "H -3.891 0.326 1.749", "H -2.755 1.091 0.917", "H 4.079 0.963 2.587", "H 2.013 -1.656 0.323", "H -1.243 -1.055 2.528", "H -1.865 -2.157 0.747", "H -2.393 0.508 2.420", "H -0.518 0.278 2.968", "H 0.755 1.328 1.567", "H -4.232 -1.149 0.543"], "the products' complex": ["O 1.229 2.072 -0.345", "Si 0.980 0.817 0.636", "O 2.337 0.030 1.095", "O 0.278 1.309 1.996", "Si -0.557 2.385 2.921", "O -2.394 1.910 -0.736", "Si -3.353 1.113 0.343", "O 0.844 -2.652 -0.073", "P -0.345 -1.744 -0.547", "O 0.007 -0.265 -0.148", "O -1.556 -2.181 0.319", "O -0.633 -1.818 -2.005", "O 1.509 -1.770 3.115", "O -1.466 0.608 -2.921", "O 3.111 -1.647 -0.905", "O 1.020 1.671 -2.959", "O -1.187 -1.846 2.804", "O 1.907 -0.965 -3.188", "H 1.183 1.963 -1.337", "H 2.797 -0.512 0.407", "H -1.440 3.215 2.069", "H -1.367 1.620 3.895", "H 0.407 3.253 3.637", "H -4.326 2.094 0.882", "H -4.078 -0.002 -0.319", "H -2.574 0.561 1.477", "H 1.764 -2.389 -0.398", "H 3.924 -2.161 -1.019", "H -2.053 1.414 -1.524", "H -0.205 -1.781 2.949", "H 1.790 -1.439 3.982", "H -1.233 -0.323 -2.678", "H -2.071 0.553 -3.676", "H 2.803 -1.364 -1.815", "H 1.733 0.003 -3.184", "H 1.175 2.405 -3.572", "H 0.074 1.399 -3.076", "H -1.431 -2.054 1.344", "H -1.543 -0.976 3.045", "H 1.908 -1.153 2.464", "H 1.038 -1.351 -2.956"], "saddle 4": ["O 1.297 -0.858 -1.971", "Si 0.035 -0.261 -1.084", "O -0.829 1.104 -1.511", "O -1.090 -1.351 -1.794", "Si -0.906 -2.652 -2.786", "O 1.273 1.035 -0.282", "Si 1.589 2.567 -0.895", "O 1.028 0.552 2.055", "P 0.097 -0.676 1.984", "O 0.857 -1.967 2.446", "O -0.216 -0.881 0.454", "O -1.166 -0.558 2.778", "O -3.499 -1.231 -0.499", "O 3.953 -0.359 0.300", "O -2.140 2.455 0.560", "O -0.257 2.991 2.470", "O -3.186 0.357 1.504", "O 2.789 -2.727 0.928", "H 2.184 -0.512 -1.804", "H -1.577 0.917 -2.099", "H -0.398 -2.256 -4.122", "H -2.250 -3.259 -2.948", "H 0.008 -3.664 -2.199", "H 1.777 2.450 -2.357", "H 2.849 3.016 -0.256", "H 0.511 3.524 -0.575", "H 1.236 0.898 0.878", "H 1.635 -2.264 1.848", "H -1.628 2.088 -0.195", "H -4.158 -0.906 -1.132", "H -2.647 -1.274 -1.002", "H 4.438 -0.323 -0.539", "H 3.170 0.201 0.158", "H -2.803 1.249 1.115", "H -1.463 2.706 1.240", "H -0.649 3.062 3.354", "H 0.213 2.128 2.467", "H -2.414 -0.040 2.051", "H -3.335 -0.269 0.706", "H 2.418 -3.110 0.117", "H 3.256 -1.901 0.637"]}, "run_times": ["search by a learned potential (OrbMol-v2) plus a model of solvation (41 atoms): 909 s on 32 vCPUs (AMD EPYC).", "convergence of saddles, with the descents to their ends, by B3LYP-D4 in C-PCM water, in PySCF, 7 runs (41 atoms): 1,195 to 2,659 s each on 16 vCPUs (AMD EPYC, Intel Xeon).", "relaxation of the lowest candidates by B3LYP-D4 in C-PCM water, in PySCF, 6 runs (41 atoms): 324 to 1,442 s each on 16 vCPUs (AMD EPYC, Intel Xeon).", "vibrations by B3LYP-D4 in C-PCM water, in PySCF, 20 runs (41 atoms): 1,133 to 1,813 s each on 32 vCPUs (AMD EPYC, Intel Xeon).", "def2-TZVPD single points in PySCF, in four functionals in SMD water, and in ωB97M-V also in C-PCM and a vacuum, 13 runs (41 atoms): 923 to 1,673 s each on 16 vCPUs (AMD EPYC, Intel Xeon).", "search by a learned potential (OrbMol-v2) plus a model of solvation, 5 runs (15 to 26 atoms): 133 to 1,265 s each on 16 vCPUs (AMD EPYC).", "relaxation of the lowest candidates by B3LYP-D4 in C-PCM water, in PySCF, 3 runs (6 to 15 atoms): 17 to 315 s each on 4 vCPUs (AMD EPYC, Intel Xeon).", "vibrations by B3LYP-D4 in C-PCM water, in PySCF, 4 runs (15 to 26 atoms): 145 to 778 s each on 16 vCPUs (AMD EPYC, Intel Xeon).", "relaxation of the lowest candidates by B3LYP-D4 in C-PCM water, in PySCF, 3 runs (17 to 26 atoms): 303 to 778 s each on 8 vCPUs (AMD EPYC).", "def2-TZVPD single points in PySCF, in four functionals in SMD water, and in ωB97M-V also in C-PCM and a vacuum, 6 runs (6 to 26 atoms): 39 to 909 s each on 4 vCPUs (AMD EPYC).", "search by a learned potential (OrbMol-v2) plus a model of solvation, 2 runs (6 to 8 atoms): 18 to 161 s each on 4 vCPUs (AMD EPYC).", "vibrations by B3LYP-D4 in C-PCM water, in PySCF, 2 runs (6 to 8 atoms): 21 to 79 s each on 4 vCPUs (AMD EPYC)."]}